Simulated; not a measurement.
{"formula": "Ba2Au4ZnGa3", "space_group": "P-4m2", "property": "orbital make-up of the electronic states", "method": {"name": "r²SCAN, with Löwdin's projections of the states", "program": "our DFT code", "known_error": "In our tests on 61 crystals, our DFT code and VASP agreed within 0.05 eV on a centre and 1 point on a share nine times in ten, but another choice of orbitals often changes a share by 10 to 60% of itself, and typically moves a centre by 0.1 eV, or by 0.3 for an early metal's d and 0.7 for a metal's p."}, "notes": ["Our DFT code projects the states on free atoms' orbitals, made orthogonal by Löwdin's method, and our own script averages over energy, so counts and shares are approximate.", "A shell's centre is the mean energy of the middle 80% of its filled states, over all its element's atoms, and its marks are the means around their 10% and 90% points. Its count includes its share of the bonds, so a formally empty shell has one too.", "In our tests against measurement (in arXiv:1505.05245 and arXiv:2007.11150), r²SCAN put the d states of Zn and Cd 1.6 to 3.2 eV too high.", "Energies are from the Fermi level, and states are counted down to −12 eV, or −17 for Ba 5p, Zn 3d, Ga 4s and Ga 4p. A shell may have gaps between its marks, so its centre is a mean and needn't be a level. Weight in a distant band can pull a mark far out, and the centre too.", "Densities of states are of both spins, and are converged to about 5%, except beside narrow peaks and in dips. Those at the Fermi level are averaged over about 0.1 eV, so beside a steep edge they take in its tail.", "The rest of the states lies in shells that aren't named, such as most elements' outer s, or in no orbital, as between the atoms. Most metals' empty p shells aren't projected on, so their neighbours' counts and shares take in part of that weight.", "The empty d shell of Ba is projected on for the shares, and not for the counts.", "The d shell of Ba is wide enough to take in part of the neighbours' states, so its weight at the Fermi level can be too high.", "These states are calculated without spin–orbit coupling, which would split Au 5d and Ba 5p."], "structure": {"cell": {"a": 4.704, "c": 10.291}, "sites": [["Ba", "2g", 0, 0.5, 0.2521], ["Au", "1a", 0, 0, 0], ["Au", "1b", 0.5, 0.5, 0], ["Au", "2g", 0, 0.5, 0.622], ["Zn", "1c", 0.5, 0.5, 0.5], ["Ga", "1d", 0, 0, 0.5], ["Ga", "2g", 0, 0.5, 0.8804]], "relaxed_in": "r²SCAN", "starting_structure": "a calculated one from the Alexandria database"}, "values": {"filled_shells": {"Ba 5p": {"electrons_per_atom": 6.0, "centre_eV": -13.62, "lower_mark_eV": -13.7, "upper_mark_eV": -12.8}, "Au 5d": {"electrons_per_atom": 9.7, "centre_eV": -4.87, "lower_mark_eV": -6.0, "upper_mark_eV": -3.9}, "Zn 3d": {"electrons_per_atom": 10.0, "centre_eV": -7.55, "lower_mark_eV": -7.7, "upper_mark_eV": -7.0}, "Ga 4s": {"electrons_per_atom": 1.6, "centre_eV": -6.15, "lower_mark_eV": -8.4, "upper_mark_eV": -1.5}, "Ga 4p": {"electrons_per_atom": 2.6, "centre_eV": -2.81, "lower_mark_eV": -6.8, "upper_mark_eV": -0.2}}, "states_at_the_fermi_level_per_eV_per_atom": 0.61, "mean_states_per_eV_per_atom_in_ranges_from_the_fermi_level": {"−1.5 to 0 eV": 0.4, "−0.3 to 0 eV": 0.53, "0 to 0.3 eV": 0.49, "0 to 1.5 eV": 0.44}, "shares_at_the_fermi_level_percent": {"Ga 4p": 46, "Ba 5d": 28, "Au 5d": 7, "Ga 4s": 3, "the rest": 15}, "states_at_the_fermi_level_per_eV_per_atom_of_its_element": {"Ba 5d": 0.85, "Au 5d": 0.11, "Zn 3d": 0.009, "Ga 4s": 0.067, "Ga 4p": 0.95}}, "ground_state": {"method": "r²SCAN", "program": "our DFT code", "energy_above_hull_meV_per_atom": 10, "magnetic_order": "none"}, "notes_on_the_results": {"notes": ["Within 1.5 eV of the Fermi level the density of states, per eV and atom and averaged over about 0.1 eV, is highest (0.61) at the Fermi level. Within 1.5 eV of the Fermi level it is lowest (0.26) at the lower end of that range."]}, "run_times": {"this_property": ["Our DFT code, r²SCAN single point with density of states, 2 runs (10 atoms, 256 k-points, 1,372-point k-mesh for the density of states): 37 s each on 16 vCPUs (AMD EPYC).", "Of these, the runs added for the analysis of the shells (methods run: r²SCAN) used 9.9 vCPU-minutes.", "Of these, the runs added for the analysis of the Fermi level (methods run: r²SCAN) used 9.9 vCPU-minutes.", "A calculation may also rest on runs that weren't added for it."]}}